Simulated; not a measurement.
{"series": "Loss of SMe from Sn(SMe)Z3 as a radical, in the gas", "what_changes": "the ligand Z, which stays", "about": "These values are gathered from the members' own records, and the series may have further members that aren't given here. A pair of members is compared in the methods that have both. The methods disagree on it if two put it in opposite orders, each by more than any stated margin, and it's otherwise too close to tell if one is within that margin. Signs are counted likewise. A percentage is null where the mean size is within the margin. Agreement between methods doesn't show that they're right.", "quantities": [{"quantity": "the reaction's enthalpy at 298 K, in kJ/mol", "methods_and_checks": ["Single points, in Gaussian bases, on PBE0-D3(BJ) structures, with shared vibrational and spin–orbit terms. CCSD(T) is in a triple-zeta basis, with MP2's correction to quadruple zeta. A member may never have been made. The check that follows covers only the members that are marked as within it. On 36 measured main-group bond enthalpies (nearly all to H, halogens or alkyls, and none of them to Ga or In), ωB97M-V is off by a mean of 10 kJ/mol (3.1%), and passes the marks that were set beforehand."], "members": [{"member": "SnH3(SMe) (Z = H)", "ωB97M-V": 281.3, "PBE0-D3(BJ)": 277.9, "r²SCAN-D4": 269.6, "ωB97M(2)": 285.9, "CCSD(T)": 282.4}, {"member": "SnMe3(SMe) (Z = Me)", "ωB97M-V": 298.4, "PBE0-D3(BJ)": 293.6, "r²SCAN-D4": 284.5, "ωB97M(2)": 303.3, "CCSD(T)": 300.9}, {"member": "SnCl3(SMe) (Z = Cl)", "ωB97M-V": 265.5, "PBE0-D3(BJ)": 259.1, "r²SCAN-D4": 250.1, "ωB97M(2)": 273.4, "CCSD(T)": 270.2}, {"member": "Sn(SMe)4 (Z = SMe, methanethiolato)", "ωB97M-V": 273.7, "PBE0-D3(BJ)": 264.7, "r²SCAN-D4": 252.9, "ωB97M(2)": 280.3, "CCSD(T)": 274.6}], "agreement": {"margin": 4.0, "all methods": {"on_each_member's_sign": {"agree": 4, "disagree": 0}, "on_each_pair's_order": {"agree": 5, "disagree": 0, "too_close_to_tell": 1}}, "PBE0-D3(BJ) against ωB97M-V": {"on_each_member's_sign": {"agree": 4, "disagree": 0}, "on_each_pair's_order": {"agree": 6, "disagree": 0}, "mean_difference": -5.9, "mean_absolute_difference_as_percent_of_the_mean_size": 2.1, "mean_absolute_difference_in_changes_between_members_as_percent_of_their_mean_size": 17.3}, "r²SCAN-D4 against ωB97M-V": {"on_each_member's_sign": {"agree": 4, "disagree": 0}, "on_each_pair's_order": {"agree": 5, "disagree": 0, "too_close_to_tell": 1}, "mean_difference": -15.4, "mean_absolute_difference_as_percent_of_the_mean_size": 5.5, "mean_absolute_difference_in_changes_between_members_as_percent_of_their_mean_size": 27.1}, "ωB97M(2) against ωB97M-V": {"on_each_member's_sign": {"agree": 4, "disagree": 0}, "on_each_pair's_order": {"agree": 6, "disagree": 0}, "mean_difference": 6.0, "mean_absolute_difference_as_percent_of_the_mean_size": 2.1, "mean_absolute_difference_in_changes_between_members_as_percent_of_their_mean_size": 10.9}, "CCSD(T) against ωB97M-V": {"on_each_member's_sign": {"agree": 4, "disagree": 0}, "on_each_pair's_order": {"agree": 6, "disagree": 0}, "mean_difference": 2.3, "mean_absolute_difference_as_percent_of_the_mean_size": 0.8, "mean_absolute_difference_in_changes_between_members_as_percent_of_their_mean_size": 12.0}}}, {"quantity": "the length of the bond that breaks, in Å", "methods_and_checks": ["Relaxed in PBE0-D3(BJ), in the DFT code. On 33 measured gas-phase bond lengths, PBE0-D3(BJ) is off by a mean of 0.009 Å (0.5%), and passes the marks that were set beforehand."], "members": [{"member": "SnH3(SMe) (Z = H)", "PBE0-D3(BJ)": 2.396}, {"member": "SnMe3(SMe) (Z = Me)", "PBE0-D3(BJ)": 2.415}, {"member": "SnCl3(SMe) (Z = Cl)", "PBE0-D3(BJ)": 2.358}, {"member": "Sn(SMe)4 (Z = SMe, methanethiolato)", "PBE0-D3(BJ)": 2.393}]}]}